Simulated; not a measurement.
{"series": "Hf at charge +2 in amorphous films", "what_changes": "the film", "about": "These values are gathered from the members' own records, and the series may have further members that aren't given here. A pair of members is compared in the methods that have both. The methods disagree on it if two put it in opposite orders, each by more than any stated margin, and it's otherwise too close to tell if one is within that margin. Signs are counted likewise. A percentage is null where the mean size is within the margin. Agreement between methods doesn't show that they're right.", "quantities": [{"quantity": "the barrier to moving 10 Å from the lowest site, in eV", "methods_and_checks": ["Plane-wave PAW DFT, at Γ, as means over one to four periodic amorphous cells. The cells were quenched by a learned potential, or built by bond switching with an assumed chemistry and annealed by one, and then relaxed by DFT. r²SCAN found the structures. The other methods are single points at its lowest sites and its one or two highest tops, and may themselves prefer others. DD-PBE0 is PBE0 with 1/ε∞ of exact exchange. The guest is one added atom, and a charge is the whole cell's. The barriers missed their check, as singly charged ions' barriers in SiO₂ and As₂Se₃ were about a quarter too low, and most other films and charges are unchecked. Cells scatter by about 20%, and barriers over 2.8 eV are usually too high, as lower chains are missed."], "members": [{"member": "amorphous AlN", "note": "r²SCAN's cells give 3.50, 5.65 and 4.52. Some have doubts on their state or path.", "r²SCAN": 4.56, "r²SCAN+rVV10": 4.52, "PBEsol": 4.13, "HSE06": 4.57, "DD-PBE0": 4.55}, {"member": "amorphous GeO₂", "note": "r²SCAN's cells give 7.84 and 6.74. Some have doubts on their state or path.", "r²SCAN": 7.29, "r²SCAN+rVV10": 7.27, "PBEsol": 6.6, "HSE06": 7.51, "DD-PBE0": 8.19}, {"member": "amorphous Na₂Si₂O₅", "note": "r²SCAN's cells give 3.77 and 5.09. Some have doubts on their state or path.", "r²SCAN": 4.43, "r²SCAN+rVV10": 4.39, "PBEsol": 4.02, "HSE06": 4.47, "DD-PBE0": 4.69}, {"member": "densified amorphous SiO₂", "note": "r²SCAN's cells give 3.61 and 3.96. Some have doubts on their state or path.", "r²SCAN": 3.78, "r²SCAN+rVV10": 3.74, "PBEsol": 3.51, "HSE06": 3.86, "DD-PBE0": 4.02}], "agreement": {"margin": 0.15, "all methods": {"on_each_member's_sign": {"agree": 4, "disagree": 0}, "on_each_pair's_order": {"agree": 5, "disagree": 0, "too_close_to_tell": 1}}, "r²SCAN+rVV10 against r²SCAN": {"on_each_member's_sign": {"agree": 4, "disagree": 0}, "on_each_pair's_order": {"agree": 5, "disagree": 0, "too_close_to_tell": 1}, "mean_difference": -0.035, "mean_absolute_difference_as_percent_of_the_mean_size": 0.7, "mean_absolute_difference_in_changes_between_members_as_percent_of_their_mean_size": 0.6}, "PBEsol against r²SCAN": {"on_each_member's_sign": {"agree": 4, "disagree": 0}, "on_each_pair's_order": {"agree": 5, "disagree": 0, "too_close_to_tell": 1}, "mean_difference": -0.45, "mean_absolute_difference_as_percent_of_the_mean_size": 9.0, "mean_absolute_difference_in_changes_between_members_as_percent_of_their_mean_size": 12.0}, "HSE06 against r²SCAN": {"on_each_member's_sign": {"agree": 4, "disagree": 0}, "on_each_pair's_order": {"agree": 5, "disagree": 0, "too_close_to_tell": 1}, "mean_difference": 0.0875, "mean_absolute_difference_as_percent_of_the_mean_size": 1.7, "mean_absolute_difference_in_changes_between_members_as_percent_of_their_mean_size": 6.3}, "DD-PBE0 against r²SCAN": {"on_each_member's_sign": {"agree": 4, "disagree": 0}, "on_each_pair's_order": {"agree": 5, "disagree": 0, "too_close_to_tell": 1}, "mean_difference": 0.348, "mean_absolute_difference_as_percent_of_the_mean_size": 7.0, "mean_absolute_difference_in_changes_between_members_as_percent_of_their_mean_size": 25.8}}}]}